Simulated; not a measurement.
{"formula": "Ba2RuAuN", "space_group": "P4/mmm", "property": "Mössbauer parameters", "of": {"nucleus": "99Ru"}, "method": {"name": "r²SCAN+rVV10", "program": "dft", "known_error": "In our tests its isomer shifts missed 11 measured ones by 0.06 mm/s on average, of a range of 1.9."}, "notes": ["The parameters are for atoms at rest. Velocities are for the γ ray of 89.4 keV. The coupling is eQVzz, for the excited level's tabulated quadrupole moment Q of +231 mb (Stone, IAEA, INDC(NDS)-0833, 2021).", "The isomer shift is against Ru metal, from the density at the nucleus by a straight line that is fitted to the measured shifts of 11 sites. Four of those are complex ions, which we calculated in salts of our own choice. We haven't compared this nucleus's calculated couplings with measured ones.", "Spin–orbit coupling is left out, which can move the gradients at and beside Au. In our tests it moved some heavy elements' by next to nothing, and Bi's in Bi₂Se₃ by over half."], "values": {"sites": {"Ru": {"isomer_shift_mm_per_s": 0.09, "quadrupole_coupling_mm_per_s": -1.82, "Vzz_1e21_V_per_m2": -23.5, "asymmetry": 0, "Vzz_axis": "along c (towards a neighbouring N)"}}}, "structure": {"cell": {"a": 5.701, "c": 3.779}, "sites": [["Ba", "2e", 0, 0.5, 0.5], ["Ru", "1a", 0, 0, 0], ["Au", "1c", 0.5, 0.5, 0], ["N", "1b", 0, 0, 0.5]], "relaxed_in": "r²SCAN+rVV10", "starting_structure": "a calculated one from the Alexandria database"}, "ground_state": {"method": "r²SCAN+rVV10", "program": "dft", "energy_above_hull_meV_per_atom": 51, "magnetic_order": "none"}, "notes_on_the_results": {"notes": ["By Löwdin's projections, Ru's d orbitals hold 7.16 electrons, and dxy + dx²−y² − (dxz + dyz)/2 − dz² is +1.00, with z along the axis of Vzz. These counts move charge from anions to cations, so they compare only between sites with like neighbours, and to about 0.03 electron. A positive imbalance makes Vzz more positive, but uneven p orbitals, which aren't counted, often outweigh it."]}, "run_times": {"this_property": ["r²SCAN+rVV10 single point with electric field gradients (5 atoms, 3,000 k-points): 13 s on 16 vCPUs (AMD EPYC).", "r²SCAN+rVV10 single point with electric field gradients (5 atoms, 1,536 k-points): 22 s on 4 vCPUs (AMD EPYC).", "r²SCAN+rVV10 single point (5 atoms, 648 k-points): 17 s on 4 vCPUs (AMD EPYC).", "Together these used 6.1 vCPU-minutes."]}}